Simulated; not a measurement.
{"formula": "SrGaSn", "space_group": "P6_3/mmc", "property": "Seebeck coefficient against doping and temperature", "of": {"carriers": "electrons"}, "method": {"name": "Boltzmann equation at a constant relaxation time, on r²SCAN's bands with spin–orbit coupling", "program": "The DFT code and BoltzTraP2 26.3.1", "known_error": "In our tests on six undoped semimetals at 300 K, it had the wrong sign in four, and missed the measured coefficients by 9 to 177 μV/K. In later tests with the DFT code on ScAs and WSi₂, whose bands overlap by over 1 eV, it had the right signs, and missed their small coefficients by up to 7 μV/K. Our only test on a doped crystal whose bands overlap by over 0.1 eV in r²SCAN was Cu₃SbSe₄, which is really a semiconductor, and there it missed measured coefficients by up to 340 μV/K."}, "notes": ["Each mass is that of one parabolic band with as many electrons and the same conductivity or Seebeck coefficient. Those are of the electrons alone, and count the undoped crystal's own among them.", "The values without an axis are for grains of all orientations side by side.", "While one sign of carrier conducts, the coefficient depends on how the relaxation time changes with energy, and not on its length. The second set of values has scattering in proportion to the density of states, which in doped crystals missed measurements by more, nearly always falling short, and sometimes had the wrong sign. Among undoped semimetals it had the measured sign in CoSi, NbP, NbAs, TaAs and ScAs, but on r²SCAN's bands not in Fe₂VAl.", "Doping only moves the Fermi level in the static crystal's bands, which is crude at 10²¹ per cm³. Phonon drag and polarons are left out, and whether the crystal can be so doped or so heated isn't calculated."], "caution": "Some of these results are doubtful; see the notes after them.", "structure": {"cell": {"a": 4.56, "c": 18.935}, "sites": [["Sr", "2a", 0, 0, 0], ["Sr", "2b", 0, 0, 0.25], ["Ga", "4f", "1/3", "2/3", 0.1607], ["Sn", "4f", "1/3", "2/3", 0.6164]], "relaxed_in": "r²SCAN", "starting_structure": "a measured one from the Crystallography Open Database"}, "values": {"net_doping_per_cm3": [1e+18, 1e+19, 1e+20, 1e+21], "seebeck_coefficient_microvolt_per_K": {"300 K": [-10, -10, -11, -17], "600 K": [-24, -24, -25, -33], "900 K": [-35, -35, -37, -44]}, "seebeck_coefficient_with_scattering_by_density_of_states_microvolt_per_K": {"300 K": [28, 29, 30, -5], "600 K": [27, 27, 28, 7], "900 K": [21, 21, 22, 12]}, "seebeck_coefficient_by_axis_microvolt_per_K": {"a": {"300 K": [-8, -8, -10, -24], "600 K": [-21, -21, -24, -46], "900 K": [-33, -33, -37, -61]}, "c": {"300 K": [-11, -11, -12, -12], "600 K": [-27, -27, -27, -20], "900 K": [-37, -37, -36, -26]}}, "conductivity_over_relaxation_time_1e18_per_ohm_m_s": {"300 K": [76, 76, 78, 98], "600 K": [77, 77, 79, 99], "900 K": [78, 78, 80, 100]}, "conductivity_over_relaxation_time_by_axis_1e18_per_ohm_m_s": {"a": {"300 K": [52, 53, 53, 67], "600 K": [54, 54, 55, 72], "900 K": [57, 57, 59, 76]}, "c": {"300 K": [120, 120, 130, 160], "600 K": [120, 120, 130, 150], "900 K": [120, 120, 120, 150]}}, "undoped_seebeck_coefficient_microvolt_per_K": {"300 K": -10, "600 K": -24, "900 K": -35}, "undoped_seebeck_coefficient_with_scattering_by_density_of_states_microvolt_per_K": {"300 K": 28, "600 K": 27, "900 K": 21}, "undoped_seebeck_coefficient_by_axis_microvolt_per_K": {"a": {"300 K": -8, "600 K": -21, "900 K": -33}, "c": {"300 K": -11, "600 K": -27, "900 K": -37}}, "undoped_conductivity_over_relaxation_time_1e18_per_ohm_m_s": {"300 K": 76, "600 K": 77, "900 K": 78}, "undoped_conductivity_over_relaxation_time_by_axis_1e18_per_ohm_m_s": {"a": {"300 K": 52, "600 K": 54, "900 K": 57}, "c": {"300 K": 120, "600 K": 120, "900 K": 120}}, "undoped_carriers_of_each_sign_per_cm3": {"300 K": 5.3e+20, "600 K": 5.7e+20, "900 K": 6.2e+20}, "fermi_level_above_the_conduction_band_bottom_eV": {"300 K": [0.37, 0.37, 0.38, 0.49], "600 K": [0.35, 0.35, 0.37, 0.48], "900 K": [0.34, 0.34, 0.35, 0.47]}, "conductivity_mass_in_electron_masses": {"300 K": [0.38, 0.38, 0.4, 0.57], "600 K": [0.41, 0.41, 0.43, 0.56], "900 K": [0.45, 0.45, 0.46, 0.57]}, "seebeck_mass_in_electron_masses": {"300 K": [0.74, 0.74, 0.79, 1.3], "600 K": [0.81, 0.82, 0.86, 1.2], "900 K": [0.9, 0.9, 0.93, 1.2]}, "highest_power_factor_over_relaxation_time_1e10_W_per_m_K2_s": {"300 K": 3.0, "600 K": 11, "900 K": 19}, "doping_at_that_power_factor_per_cm3": {"300 K": 1e+21, "600 K": 1e+21, "900 K": 1e+21}, "seebeck_coefficient_at_that_power_factor_microvolt_per_K": {"300 K": -17, "600 K": -33, "900 K": -44}, "overlap_of_these_bands_eV": 0.96}, "ground_state": {"method": "r²SCAN", "program": "dft", "energy_above_hull_meV_per_atom": 0, "magnetic_order": "none"}, "notes_on_the_results": {"notes": ["The undoped crystal's own electrons and holes change the coefficient by 10 μV/K or more up to 10²¹ per cm³ at 300 K, up to 10²¹ at 600 K and up to 10²¹ at 900 K, and the second set's often at heavier doping and lower temperature too. Those values hang on the overlap, and on giving electrons and holes the same relaxation time. r²SCAN can close a real gap. HSE06 gives these bands no gap.", "The bands have an overlap of 0.96 eV, against an overlap of 0.83 eV without spin–orbit coupling. A narrow gap or an overlap can change much with the method, and these results with it.", "Within 0.3 eV of their bottom, the conduction bands have minima at M (3 valleys). Valleys with a barrier of under 15 meV between them count as one.", "BoltzTraP2 interpolated the bands from 583 k-points that symmetry leaves distinct, and misses further points in and around the overlap by about 4 meV.", "If the real crystal has a gap, even HSE06 may leave it too narrow or closed, since the structure was relaxed without one, which can move the bonds that set it.", "The undoped values hang on the overlap, and the coefficient above all on the assumption that electrons and holes have the same relaxation time. At 300, 600 and 900 K the two sets disagree even in its sign, so the bands alone don't settle it.", "The highest power factor is sought among the dopings of 10¹⁷ to 10²¹ per cm³ that give the coefficient the carriers' own sign, and leave the Fermi level within 0.5 eV of the overlap. At 300, 600 and 900 K it is still rising at one of those limits. At 300, 600 and 900 K its coefficient is under 100 μV/K in size, so the carriers' own conduction of heat would leave a poor thermoelectric."]}, "run_times": {"this_property": ["r²SCAN+SOC single point with band energies, 6 runs (12 atoms, 243 k-points): from 24 s (bands at 20 k-points) to 74 s (bands at 121 k-points) on 16 vCPUs (AMD EPYC), summing to 5.9 min.", "BoltzTraP2, band interpolation and Boltzmann transport (12 atoms, 20 bands, 583 irreducible k-points): 17 s on 4 vCPUs (AMD EPYC).", "BoltzTraP2, band interpolation and search for valleys (12 atoms, 20 bands, 583 irreducible k-points): 12 s on 4 vCPUs (AMD EPYC).", "Together these used 96 vCPU-minutes."]}}